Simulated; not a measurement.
{"formula": "Sc3Se4", "space_group": "Cmmm", "property": "electric field gradients and quadrupole couplings", "method": {"name": "r²SCAN", "program": "dft", "known_error": "In our tests on 74 crystals, 83 quadrupole couplings of various elements lay typically 10% from the measured ones, and within 25% four times in five, though small ones can be far off."}, "notes": ["The gradients are for atoms at rest. Vzz is the tensor's principal value of largest size. A coupling is the size of eQVzz/h, for the isotope's tabulated quadrupole moment Q (Stone, IAEA, INDC(NDS)-0833, 2021). A site's number counts its element's sites in the structure's order."], "caution": "Some of these results are doubtful; see the notes after them.", "structure": {"cell": {"a": 7.744, "b": 10.703, "c": 3.845}, "sites": [["Sc", "2a", 0, 0, 0], ["Sc", "4f", 0.25, 0.25, 0.5], ["Se", "4h", 0.2457, 0, 0.5], ["Se", "4i", 0, 0.255, 0]], "relaxed_in": "r²SCAN", "starting_structure": "a calculated one, made by putting other elements into a structure from the Materials Project or the Crystallography Open Database and relaxing it with the learned potential PET-OMat"}, "values": {"sites": {"Sc1": {"Vzz_1e21_V_per_m2": 0.89, "asymmetry": 0.35, "Vzz_axis": "along b (towards a neighbouring Se)", "isotope": "45Sc", "quadrupole_coupling_size_MHz": 4.73, "highest_NQR_line_MHz": 1.0}, "Sc2": {"Vzz_1e21_V_per_m2": -1.24, "asymmetry": 0.07, "Vzz_axis": "towards a neighbouring Se", "isotope": "45Sc", "quadrupole_coupling_size_MHz": 6.61, "highest_NQR_line_MHz": 1.42}, "Se1": {"Vzz_1e21_V_per_m2": 3.48, "asymmetry": 0.26}, "Se2": {"Vzz_1e21_V_per_m2": -4.86, "asymmetry": 0.09}}}, "ground_state": {"method": "r²SCAN", "program": "dft", "energy_above_hull_meV_per_atom": 0, "magnetic_order": "none"}, "notes_on_the_results": {"notes": ["At Se1 and Se2, a coarser mesh of k-points may change the gradient by up to a quarter, or by 0.04 × 10²¹ V/m² where it is small."]}, "run_times": {"this_property": ["r²SCAN single point with electric field gradients, 2 runs (7 atoms): 6 s (1,152 k-points) and 11 s (2,496 k-points) on 16 vCPUs (AMD EPYC)."]}}